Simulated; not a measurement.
{"formula": "RbPuBr5", "space_group": "C2/c", "property": "relaxed structure and formation energy", "method": {"name": "r²SCAN+rVV10", "program": "dft", "known_error": "On compounds of Pa to Cm in our tests, with or without rVV10, it missed over 50 measured formation enthalpies by 0.07 to 0.08 eV per atom and 147 volumes by 2.2% on average."}, "notes": ["The values with spin–orbit coupling rest on a further run, with no atom moved and the spins started along c. All the others leave it out. With Pa to Cm we haven't tested the coupling's effect on the formation energy against measurement, and it can differ much between functionals and between programs.", "The hull is built from a list of measured and predicted phases of these elements, in the same method. Most of those were relaxed by a learned potential and then loosely by DFT, which in a few left the potential's cell as it was.", "In our tests the cohesive energies of Th to Cm missed by up to 1 eV per atom.", "The density takes Pu's mass number as 244.", "A label such as Br1 counts that element's sites, in the structure's order.", "The formation energy is relative to bcc Rb, distorted δ-Pu (not its usual form, antiferromagnetic in r²SCAN+rVV10, unlike the real metal) and solid Br₂.", "Our list of phases has no other structure of this formula, so none was compared.", "A partly filled 5f shell has several states in r²SCAN, and a calculation can end in one that is up to 0.1 eV per atom above the lowest, with another gap and another ranking of the magnetic orders.", "The moments on plutonium are the spins alone, without the orbital moment, which opposes the spin and is usually as large or larger. The real moments on plutonium, and their order, may be quite different, or they may vanish.", "Plutonium has no stable isotope, so this crystal is radioactive.", "Its gap is called direct or indirect in the zone of the magnetic cell, which is twice as large as the crystal's primitive cell and folds its bands. r²SCAN puts the filled 5f levels of plutonium too high and the empty ones too low, so the real gap may be much wider than r²SCAN's, as it was by 1.5 to 2 eV in our tests of three dioxides.", "r²SCAN+rVV10 can choose the wrong magnetic order, or give one to a crystal that really has none."], "caution": "Some of these results are doubtful; see the notes after them.", "values": {"formation_energy_eV_per_atom": -1.691, "energy_above_hull_meV_per_atom": 52, "cohesive_energy_eV_per_atom": 3.4, "band_gap_eV": 0.87, "gap_is_direct": true, "least_direct_gap_eV": 0.87, "density_g_per_cm3": 4.91, "volume_Å3_per_atom": 35.25, "magnetic_order": "antiferromagnetic", "kind_of_order_is_decided_in_this_method": false, "net_moment_μB_per_formula_unit": 0.0, "formation_energy_with_spin_orbit_eV_per_atom": -1.703, "band_gap_with_spin_orbit_eV": 0.78, "dimensions_of_bonding": 3, "is_polar": false, "nearest_neighbours_Å": {"Pu–Br": 2.69, "Rb–Br": 3.41}, "neighbours": {"Rb": "10 Br at 3.41 to 4.08 Å [2 more Br at 4.69 Å]", "Pu": "6 Br (2 at 2.69, 2 at 2.72 and 2 at 2.90 Å) [PuBr₆ octahedron, angles 85 to 95°]", "Br1": "2 Pu at 2.90 Å (169° apart) and 2 Rb at 3.57 and 3.97 Å", "Br2": "1 Pu at 2.72 Å and 2 Rb at 3.41 and 3.61 Å", "Br3": "1 Pu at 2.69 Å and 2 Rb at 3.71 and 4.08 Å"}, "lowest_mixture_of_other_formulas": [{"formula": "Rb2PuBr6", "space_group": "P6_3mc", "share_of_atoms": 0.643, "formation_energy_eV_per_atom": -1.833, "structure_is_by_analogy": true}, {"formula": "PuBr4", "space_group": "C2/c", "share_of_atoms": 0.357, "formation_energy_eV_per_atom": -1.583, "structure_is_by_analogy": true}], "energy_above_that_mixture_meV_per_atom": 52}, "structure": {"cell": {"a": 12.352, "b": 7.535, "c": 11.549, "beta": 113.32}, "sites": [["Rb", "4e", 0, 0.5113, 0.25], ["Pu", "4a", 0, 0, 0], ["Br", "4e", 0, 0.0381, 0.25], ["Br", "8f", 0.1225, 0.3102, 0.0453], ["Br", "8f", 0.1999, 0.1845, 0.6188]], "relaxed_in": "r²SCAN+rVV10", "before_relaxation": {"source": "a calculated one from the Alexandria database", "space_group": "C2/c", "cell": {"a": 13.125, "b": 8.768, "c": 11.347, "beta": 114.05}, "sites": [["Rb", "4e", 0, 0.4689, 0.25], ["Pu", "4a", 0, 0, 0], ["Br", "4e", 0, 0.0554, 0.25], ["Br", "8f", 0.0922, 0.2849, 0.0166], ["Br", "8f", 0.2051, 0.1263, 0.6151]]}}, "notes_on_the_results": {"notes": ["DFT reaches this structure both by itself and after a learned potential has taken the relaxation's first steps. No distortion of lower symmetry was looked for, except any that an order of spins or orbitals brings, so the crystal may be unstable against one.", "The crystal's relaxation moved far from the starting structure.", "Through its 6 Br, Pu shares corners with 2 Pu (Pu–Br–Pu 169°). That count leaves out Rb.", "The magnetic order is undecided, since the lowest states are too close to rank with confidence.", "The gap depends on the order: in r²SCAN+rVV10 and on the same k-points, another state, with a net moment of 4.0 μB per formula unit, has a gap that is 0.07 eV narrower."]}, "run_times": {"relaxation_and_ground_state": ["The learned potential PET-OMat, first guess at the structure, which DFT may not use (14 atoms): 11 s on 4 vCPUs (AMD EPYC).", "r²SCAN+rVV10 single point, 2 runs (14 atoms, 18 k-points, spin-polarised): 4.3 to 20 min each on 4 vCPUs (Intel Xeon).", "r²SCAN+rVV10 single point, 17 runs (spin-polarised): from 36 s (14 atoms, 30 k-points, light settings) to 3.2 min (14 atoms, 120 k-points) on 16 vCPUs (Intel Xeon), summing to 25 min.", "r²SCAN+rVV10 relaxation, 7 runs (spin-polarised): from 94 s (14 atoms, 24 k-points, 2 steps) to 21 min (14 atoms, 18 k-points, 9 steps) on 16 vCPUs (Intel Xeon), summing to 55 min.", "r²SCAN+rVV10 relaxation, with its SCF unconverged (14 atoms, 18 k-points, spin-polarised): 2.2 min on 16 vCPUs (Intel Xeon).", "r²SCAN+rVV10 single point with band energies, 3 runs (28 atoms, spin-polarised): from 2.4 min (18 k-points, bands at 11 k-points) to 5.2 min (48 k-points, bands at 61 k-points) on 16 vCPUs (Intel Xeon), summing to 11 min.", "r²SCAN+rVV10+SOC single point with band energies (28 atoms, 18 k-points, bands at 11 k-points): 22 min on 16 vCPUs (Intel Xeon).", "Together these used 32 vCPU-hours."]}}